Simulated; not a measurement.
{"formula": "Tb2Pd2In", "space_group": "P4/mbm", "property": "optical response and colour of a metal", "method": {"name": "r²SCAN", "program": "our DFT code", "known_error": "In our tests on 21 metals, its reflectance near 633 nm missed the measured one by 4 percentage points in the median, but by 19 to 28 in copper, TiN and AuAl₂, and in an earlier test by 38 in VN."}, "notes": ["The spectrum is that of independent particles, without local fields or spin–orbit coupling. The free electrons' damping isn't calculated, but taken as 0.1 eV. The transitions between bands are smeared by 0.1 eV, and their lifetimes, which would smooth peaks and dips, are left out.", "A reflectance is a flat surface's at normal incidence, and the colour is that of its mirror reflection in daylight. They and ε are means over polarisations. The film is free-standing and has that mean ε, and the sunlight is AM1.5G. The sphere is far smaller than the wavelength, and a value for a range is a mean over photon energy.", "The 4f electrons of Tb are held in the core, so every transition from or to them is missing.", "The lowest plasmon is taken as the first energy at which ε₁ rises through zero with an ε₂ under 2, or under 5 if that zero is sharp. The strongest peak of energy loss can lie far higher. Over 8 eV ε₁ often grazes zero, so the plasmon can be many eV wide, and another zero could have counted. Its energy hasn't been tested against measurement.", "The remaining notes are on the crystal's structure and ground state.", "Tb is calculated as trivalent, with its 4f electrons held in the core, so their moment and levels are left out. Its PAW file is pslibrary's, regenerated with an added f projector that was set by agreement with VASP."], "caution": "The crystal's structure or ground state is in some doubt; see the notes after the results.", "values": {"unscreened_plasma_energy_of_free_electrons_eV": 3.85, "least_unscreened_plasma_energy_over_polarisations_eV": 3.55, "polarisation_of_plasmon_and_onset": "along c", "lowest_plasmon_eV": 12.71, "interband_onset_eV": null, "reflectance_percent": {"450 nm": 48, "550 nm": 47, "633 nm": 51, "650 nm": 52}, "permittivity_at_633_nm": {"ε1": -1.7, "ε2": 14}, "interband_ε2": {"0.5 eV": 71, "0.75 eV": 70, "1 eV": 36, "1.25 eV": 23, "1.5 eV": 16, "2 eV": 14, "3 eV": 12, "5 eV": 5.5}, "plasmonic_quality_−ε1/ε2_at_633_nm": 0.12, "colour_CIELAB": {"L*": 75, "a*": 2, "b*": 0, "C*": 2}, "sunlight_absorbed_by_an_opaque_piece_percent": 41, "daylight_through_a_10_nm_film_percent": 32, "width_of_hyperbolic_range_eV": 0.0, "absorption_of_a_small_sphere_in_water_um2_per_um3": {"400 to 700 nm": 19, "700 to 1350 nm": 6.6}, "mean_interband_ε2_from_800_to_2500_nm": 42}, "structure": {"cell": {"a": 7.705, "c": 3.702}, "sites": [["Tb", "4g", 0.1743, 0.6743, 0], ["Pd", "4h", 0.3723, 0.8723, 0.5], ["In", "2b", 0, 0, 0.5]], "relaxed_in": "r²SCAN", "starting_structure": "a calculated one from the Materials Project"}, "ground_state": {"method": "r²SCAN", "program": "our DFT code", "energy_above_hull_meV_per_atom": 0, "magnetic_order_without_4f_moments": "none"}, "notes_on_the_results": {"notes": ["The free electrons' plasma energy is 3.85 eV (3.6 across c and 4.4 along c). The plasmon is given for light polarised along c, where the crystal conducts best. That polarisation's ε₁ first rises through zero at 2.12 eV, but with an ε₂ of 9.7 that is too damped to count as a plasmon. The lowest zero that is sharp, or has little loss, is the plasmon at 12.71 eV.", "For light polarised along c, the ε₂ of the transitions between bands is already over 1 at 0.3 eV, the lowest energy that is looked at, so no onset is given. A clear window, in which it stays under 1 just above the plasmon, is looked for only where the plasmon lies under 5 eV.", "At 633 nm, depending on the polarisation, it reflects 51% across c and 49% along c, a contrast of 2 points.", "The absorption of a small sphere of it in water has no strong, clear peak between 0.5 and 5 eV, but rises to 94 μm² per μm³ by 5 eV. The sphere's plasmon needs ε₁ near −3.5 and a small ε₂.", "From 2.13 eV to 3.24 eV, ε₁ is negative for one polarisation and positive for another. But to count as hyperbolic it has to be larger in size than ε₂ in both, and no such range is 0.05 eV wide. Within that stretch it comes nearest at 2.80 eV, where ε is −2.1 + 12i across c and 2.9 + 16i along c.", "The remaining notes are on the crystal's structure and ground state.", "Learned potentials relaxed some other structures of this formula and put them higher, and DFT didn't calculate them, so one may still be lower."]}, "run_times": {"this_property": ["Our DFT code, r²SCAN single point with independent-particle optics (10 atoms, 256 k-points, 103 empty bands): 22 min on 4 vCPUs (AMD EPYC)."]}}